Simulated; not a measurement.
{"formula": "BaZnSbF", "space_group": "P4/nmm", "property": "quasiparticle band gap", "method": {"name": "G₀W₀ from HSE06 with the DFT code's correction for the incomplete basis and the self-energy's off-diagonal terms, without phonons or spin–orbit coupling", "program": "The DFT code, with the basis correction and the off-diagonal terms from", "known_error": "In our tests on 8 compounds of Zn, G₀W₀ from HSE06 with the basis correction and the self-energy's diagonal alone missed 4 measured band gaps by 0.7 eV on average (by 21% in the median) and by 1.1 at worst, and was always too wide. It lay from 0.38 eV above to 1.57 eV above the 4 measured optical gaps, which excitons can lower, and differed from them by 25% in the median. Spin–orbit coupling was left out of those tests. This record also has the off-diagonal terms, which usually narrow the gaps of Zn's oxides. With them, we have no test against measurement on like compounds. So narrow a gap in HSE06 may give a larger error."}, "notes": ["Spin–orbit coupling on Sb can narrow the gap by tenths of an eV or more where its p or d states form a band edge, above all a degenerate one.", "Excitons absorb light below this gap: in our calculations on halides by 0.1 eV in a network with a narrow gap, as in PbI₂, and by 0.5 to 2.3 eV where the gap is wide or the complexes are separate, as in NaCl, LiF and Cs₂TiBr₆."], "caution": "Some of these results are doubtful; see the notes after them.", "structure": {"origin_choice": 2, "cell": {"a": 4.445, "c": 9.798}, "sites": [["Ba", "2c", 0.25, 0.25, 0.351], ["Zn", "2a", 0.75, 0.25, 0], ["Sb", "2c", 0.25, 0.25, 0.8349], ["F", "2b", 0.75, 0.25, 0.5]], "relaxed_in": "r²SCAN", "starting_structure": "a measured one from the Crystallography Open Database"}, "values": {"band_gap_eV": 0.53, "gap_type": "direct, or nearly so", "valence_top_at": "Γ", "conduction_bottom_at": "Γ", "least_direct_gap_eV": 0.53, "numerical_error_eV": 0.25, "quasiparticle_weight_at_valence_top": 0.79, "quasiparticle_weight_at_conduction_bottom": 0.8, "gap_between_the_same_states_in_HSE06_eV": 0.13, "gap_between_the_same_states_with_bare_exchange_eV": 4.3, "band_gap_with_spin_orbit_eV": null}, "ground_state": {"method": "r²SCAN", "program": "dft", "energy_above_hull_meV_per_atom": 0, "band_gap_eV": 0.0, "band_gap_with_spin_orbit_eV": 0.0, "magnetic_order": "none"}, "notes_on_the_results": {"notes": ["Other k-points, in another valley or along a flat band, lie so near an edge in energy that whether the gap is direct is too close to tell. Taken at face value, the valence band is 0.01 eV lower at Z than at Γ.", "On 64 k-points, with the screening and the empty bands cut off at 100 eV, G₀W₀'s gap is an unconverged 0.50 eV between the two states that form the edges with the basis correction, but before the bands mix. Extrapolating the mesh, from 32 and 64 points, changes that by −0.02 eV. The DFT code's own correction for the incomplete basis, taken from two further runs on that finer mesh, one without it and one with it and with the program's own choice of bands and screening cutoff, changes it by +0.06 eV. The self-energy's off-diagonal terms, which let the bands mix, are from one more run on that mesh, and change the gap by 0.00 eV. The numerical error is about ±0.25 eV, mostly from the basis. The basis's share of that error isn't measured for this crystal, but is taken as 40% of the correction, and at least 0.25 eV. That of the mixing isn't estimated, and is left out.", "A gap as narrow as HSE06's screens too strongly, and one step of GW from it is unreliable.", "Where HSE06 mixes Zn's filled 3d levels into the valence top, the off-diagonal terms can undo part of that and raise the top, though no second code has checked by how much.", "The weights Z, the gaps between the same states and any remark on the bands' order are for the states before they mix.", "The compact d levels of Zn converge very slowly with the basis in GW, so where they form a band edge, the gap rests on the DFT code's correction for that basis, and may be off by a few tenths of an eV. Its accuracy isn't established for Zn, where the error may be larger.", "The gap with spin–orbit coupling isn't given. The coupling's effect is taken from r²SCAN's band edges, and without a hybrid the crystal has hardly any gap.", "The quasiparticle equation is linearised, but for the off-diagonal terms' effect, which is the difference between its roots with and without them. The weights Z are from the runs without the basis correction.", "The DFT code gives the quasiparticle levels and their correction for the basis, and our own scripts extrapolate them in k-points and interpolate them onto a denser mesh of k-points.", "The remaining notes are on the crystal's structure and ground state.", "The ground state's bands, in r²SCAN, touch or overlap only slightly, and that functional can close a real gap."]}, "run_times": {"this_property": ["G₀W₀@HSE06 quasiparticle energies with their ground state (8 atoms, 32 k-points, 484 bands, 100 eV screening cutoff): 77 s on 4 vCPUs (AMD EPYC).", "G₀W₀@HSE06 quasiparticle energies with their ground state (8 atoms, 64 k-points, 484 bands, 100 eV screening cutoff): 43 s on 16 vCPUs (AMD EPYC).", "r²SCAN single point with band energies (8 atoms, 256 k-points, bands at 11 k-points): 20 s on 4 vCPUs (AMD EPYC).", "G₀W₀@HSE06 quasiparticle energies without the basis correction, with their ground state (8 atoms, 64 k-points, 484 bands, 100 eV screening cutoff): 2.3 min on 4 vCPUs (Intel Xeon).", "G₀W₀@HSE06 quasiparticle energies with the basis correction, with their ground state (8 atoms, 64 k-points, 291 bands, 100 eV screening cutoff): 99 s on 4 vCPUs (Intel Xeon).", "G₀W₀@HSE06 quasiparticle energies with the basis correction and off-diagonal terms, with their ground state (8 atoms, 64 k-points, 291 bands, 100 eV screening cutoff): 3.2 min on 4 vCPUs (Intel Xeon).", "Together these used 47 vCPU-minutes."]}}